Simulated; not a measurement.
{"formula": "CaV2O6·4H2O", "space_group": "P-1", "property": "surface energy and band edges", "of": {"face": "(0 1 0)", "termination": "H, with O (out of OH) at 0.56 Å, H (out of OH) at 0.74 Å, H at 1.16 Å and O at 1.52 Å beneath it as cut"}, "method": {"name": "r²SCAN on a slab, with HSE06 for the band edges that are marked so", "program": "dft", "known_error": "In our tests on ten faces, ionisation energies were on average 0.4 eV off in HSE06 and 0.8 in r²SCAN, and up to 1.1 and 1.7 too low (MgO), and seven faces' affinities 0.3 and 0.4 eV off on average, and up to 0.9 and 1.2; the surface energy is untested."}, "notes": ["The band edges are the crystal's own, and leave out the face's states in the gap.", "The cut isn't flat, but goes round some atoms.", "The cut breaks 6.9 Ca–O (2.39 to 2.60 Å) bonds per nm², besides 6.9 H···O (1.79 to 1.84 Å) hydrogen bonds, for the two new faces together.", "The slab is bare and stoichiometric. A learned potential (PET-OMat) chose its cut and starting positions, from which r²SCAN relaxed it, with its middle held. A reconstruction may have been missed.", "The remaining notes are on the crystal's structure and ground state.", "In our tests on thirteen oxides of pentavalent V, the gap in r²SCAN was from 13% narrower than the measured one to 30% wider, and more often wider."], "caution": "Some of these results are doubtful; see the notes after them.", "structure": {"cell": {"a": 6.855, "b": 8.402, "c": 8.684, "alpha": 66.19, "beta": 78.64, "gamma": 65.87}, "sites": [["Ca", "2i", 0.1518, 0.3388, 0.3493], ["V", "2i", 0.1054, 0.1191, 0.8309], ["V", "2i", 0.3629, 0.9376, 0.1694], ["O", "2i", 0.0162, 0.6646, 0.1822], ["O", "2i", 0.0791, 1.0059, 0.1156], ["O", "2i", 0.1197, 0.6834, 0.779], ["O", "2i", 0.182, 0.1259, 0.636], ["O", "2i", 0.2122, 0.5152, 0.5085], ["O", "2i", 0.3065, 0.0297, 0.316], ["O", "2i", 0.2992, 0.3821, 0.064], ["O", "2i", 0.3772, 0.0133, 0.9164], ["O", "2i", 0.4513, 0.71, 0.264], ["O", "2i", 0.4586, 0.7857, 0.6159], ["H", "2i", 0.0483, 0.7883, 0.8183], ["H", "2i", 0.2479, 0.7048, 0.7152], ["H", "2i", 0.2295, 0.4909, 0.9664], ["H", "2i", 0.2832, 0.5941, 0.4219], ["H", "2i", 0.3185, 0.4325, 0.5949], ["H", "2i", 0.4324, 0.3129, 0.0199], ["H", "2i", 0.4174, 0.8507, 0.4973], ["H", "2i", 0.3967, 0.8939, 0.6514]], "relaxed_in": "r²SCAN", "starting_structure": "a measured one from the Crystallography Open Database", "slab": {"atoms": 126, "thickness_A": 21.5, "surface_cell": {"a": 6.85, "b": 8.68, "gamma": 101.4}}}, "values": {"surface_energy_J_per_m2": 0.32, "ionisation_energy_eV": 6.79, "electron_affinity_eV": 3.44, "ionisation_energy_hse06_eV": 7.51, "electron_affinity_hse06_eV": 2.93, "gap_at_face_eV": 3.2, "filled_surface_states_above_valence_top_eV": 0.15, "tensile_surface_stress_averaged_over_directions_N_per_m": 0.7, "outer_atoms_move_out_from_slab_middle_A": {"H": 0.05}}, "ground_state": {"method": "r²SCAN", "program": "dft", "energy_above_hull_meV_per_atom": 4, "magnetic_order": "none"}, "notes_on_the_results": {"notes": ["Relaxing moves H atoms by up to 1.0 Å, so the values are of a face that has rearranged, and may no longer end as it was cut."]}, "run_times": {"this_property": ["The learned potential PET-OMat, first guess at the structure, which DFT may not use (42 atoms): 13 s on 4 vCPUs (Intel Xeon).", "The learned potential PET-OMat, screening and relaxations of candidate slabs, 4 runs: from 6.6 min (at most 128 atoms, 1 face) to 28 min (at most 128 atoms, 13 faces) on 16 vCPUs (AMD EPYC), summing to 63 min.", "r²SCAN relaxation in a fixed cell, 7 runs (6 k-points, cell with vacuum): from 30 s (84 atoms, 7 steps) to 1.7 min (126 atoms, 8 steps) on 16 vCPUs, summing to 6.5 min.", "r²SCAN single point, 13 runs: from 6 s (42 atoms, 36 k-points) to 57 s (126 atoms, 9 k-points, cell with vacuum) on 16 vCPUs, summing to 4.4 min.", "r²SCAN single point with band energies, 5 runs: from 6 s (42 atoms, 18 k-points, bands at 1 k-point) to 62 s (126 atoms, 9 k-points, bands at 17 k-points, cell with vacuum) on 16 vCPUs (AMD EPYC), summing to 3.0 min.", "HSE06 single point with band energies (42 atoms, 18 k-points, bands at 3 k-points): 26 s on 16 vCPUs (AMD EPYC).", "HSE06 single point, 3 runs (84 atoms, 4 k-points, cell with vacuum): 49 to 68 s each on 16 vCPUs (AMD EPYC), summing to 3.0 min.", "Together these used 21 vCPU-hours.", "These runs were for 4 cuts of its faces together."]}}